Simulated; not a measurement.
{"formula": "BiOF", "space_group": "Pbcm", "property": "Bader charges", "method": {"name": "r²SCAN, with Bader's analysis of the density", "program": "our DFT code", "known_error": "In our tests on over 100 crystals, our DFT code's and VASP's mean charges of an element differed by 0.01 e in the median, and by about 0.3 e at most, in perchlorates, where our DFT code's match a calculation with all the electrons."}, "notes": ["A Bader charge is not an oxidation state: in a salt it's usually smaller, and in an alloy it also counts how the atoms share the space.", "Our own script averages the atoms' charges, and gives any maximum of the density on a bond between two like atoms of a non-metal or metalloid to those atoms.", "The values leave out spin–orbit coupling.", "The remaining notes are on the crystal's structure and ground state.", "With spin–orbit coupling a gap in r²SCAN is usually too narrow, so it needn't be nearer the real one than the gap without."], "structure": {"cell": {"a": 6.221, "b": 5.353, "c": 5.312}, "sites": [["Bi", "4d", 0.2064, 0.0156, 0.25], ["O", "4c", 0.9963, 0.25, 0], ["F", "4d", 0.3505, 0.4519, 0.25]], "relaxed_in": "r²SCAN", "starting_structure": "a calculated one from the Alexandria database"}, "values": {"mean_charges_e": {"Bi": 2.06, "O": -1.23, "F": -0.83}, "mean_basin_volumes_Å3": {"Bi": 18.1, "O": 11.3, "F": 14.9}}, "ground_state": {"method": "r²SCAN", "program": "our DFT code", "energy_above_hull_meV_per_atom": 0, "magnetic_order": "none"}, "notes_on_the_results": {"notes": ["The remaining notes are on the crystal's structure and ground state.", "The crystal's relaxation began in space group P2_1/c with 12 atoms in the primitive cell, and ended within 0.03 Å of the higher symmetry of space group Pbcm.", "Without spin–orbit coupling, a wide gap in r²SCAN of an oxide of Bi is typically within about 10% of the measured edge of absorption."]}, "run_times": {"this_property": ["Our DFT code, r²SCAN single point with Bader charges (12 atoms, 200 k-points): 12 s on 4 vCPUs (AMD EPYC)."]}}